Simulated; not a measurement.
{"step": "Co(acac)3* + H* → Co(acac)2* + Hacac*", "covered_by": "H*, 9 in the cell, or 6.1 a nm²", "abbreviations": {"Hacac": "acetylacetone (enol), C5H8O2", "acac": "acetylacetonate, C5H7O2"}, "face": "CoSi₂(111)", "about": "Part of a network of reactions for the thermal atomic layer deposition of CoSi2 on itself. The slab was cut from the crystal at rev-vdW-DF2's lattice (a = 5.349 Å), and is 10.7 Å thick, with its lowest 50% of atoms held and Si outermost. In rev-vdW-DF2 it had the lowest surface energy of 18 endings of 9 low-index faces that aren't polar, each in its smallest cell, at chemical potentials midway between those of the film's equilibria with its two neighbouring solids. In rev-vdW-DF2's tests of this slab with Cl, CO and an adatom, a finer k-mesh than the energies' moved an energy of adsorption by up to 0.02 eV (1.6%), a wider cell (where the site was the same) by 0.01 eV (1.2%), and more held layers by 0.09 eV (7.5%), where the percentages are of those energies' mean size.", "method": "Plane-wave PAW DFT in our DFT code. rev-vdW-DF2 made the structures and vibrations, from starts that learned potentials proposed, and r²SCAN+rVV10, optB88-vdW and RPBE are single points on those structures. optB88-vdW is close kin to rev-vdW-DF2, so their agreement shows little. RPBE has no dispersion, so it binds large fragments too weakly, to the slab and to each other. A star marks what is adsorbed. Energies are electronic, with no zero-point energy unless they say so. PET-MAD ran with D3 dispersion. The slab is Co48Si96, with its lowest 72 atoms held, in a cell of 1.49 nm² by 32.5 Å, with a dipole correction. Its k-mesh is 2×2 shifted for structures and 3×3 shifted for energies, which are extrapolated from a Gaussian smearing of 0.2 eV. Each energy had a search for lower electronic states. rev-vdW-DF2's also tested for a magnet, and the other methods have spin only where it found one. In a bond or a structure the slab's atoms are marked (s) and the layer's (l), and z is from the slab's highest atom under the layer alone. Atoms count as bonded within 1.22 times the sum of their covalent radii plus 0.1 Å, and hollows of different stacking aren't told apart. Wavenumbers are with the slab held still, so by the reduced mass the stretch of a bond to one of its atoms is too low, by up to about half where that atom is much the lighter. The layer is held still too, so the stretch of a heavy atom's bond to one of its light atoms can be several times too low. The layer's copies are spectators, and whatever the equation names is added to them. Every structure has that same count, which stay whole on the slab but are arranged anew, and its energy is taken against the layer alone, as its own search arranged it, which needn't be the lowest way. What is added can squeeze the spectators into the rest of a small cell, which can cost more than on a wide face at this coverage. Only a metal atom that is added, bare or in a complex, may bond to spectators, and not if one of its ligands is their like. Any other bond to one counts as another species, and so as another step. Whether such a layer would form, or last at a process's temperature, isn't tested here. Each reactant and product is at its lowest found, in a cell of its own with the whole layer. But Co(acac)3* was sought by landing the free molecule, so a lower form may lie behind a barrier. A path may pass through such a form, and the values still count from the given one.", "the_layer_alone_in_rev-vdW-DF2": {"copies_by_their_bonds": {"H to 1 Co and 1 Si": 9}}, "search": "The learned potential PET-MAD began 64 scans, and refined the lowest. DFT tried 4 of its lowest paths, and a lower one may exist. Moves between sites, of the spectators too, are taken to be faster than the step.", "known_errors": ["Against 15 barriers of small molecules on Ru, Rh, Ir and NiAl, derived from measurements (three are those of functionals that match molecular beams, one of them RPBE), the mean absolute error was 0.41 eV (46% of the mean size) in rev-vdW-DF2, 0.50 (55%) in r²SCAN+rVV10, 0.35 (39%) in optB88-vdW and 0.16 (18%) in RPBE. On average rev-vdW-DF2 put the 7 from the gas 0.56 eV (77%) too low, the 5 splittings on the surface 0.29 eV (31%) too low and the 3 recombinations 0.28 eV (22%) too high. In rev-vdW-DF2, 29 differences between them of over 0.2 eV (0.87 on average) were 58% off, and 86% had the right sign. So rev-vdW-DF2 missed our pass mark (0.2 eV and 25%, with differences under 50% off and 85% right in sign). RPBE met it. Trends between faces are barely tested. No measured case had a halogen, a precursor or a large ligand, or was on Mo or a silicide.", "In all 26 whole reactions that were checked against tabulated enthalpies (of metal halides, carbonyls and RuO₄), all four methods put the way from the gaseous precursor to the film too far uphill, by a mean 1.6 to 1.9 eV a molecule (47% to 57% of the mean size). Their spread doesn't show this error, and how it's shared among the steps is unknown.", "That check is of clean faces. Among spectators only two values were checked, water's binding among O on Ru and CO's barrier to burning among O on Rh (with 0.44 of a layer, against the measured 0.5), and the mean absolute error was 0.18 eV (20% of the mean size) in rev-vdW-DF2, 0.33 (37%) in r²SCAN+rVV10, 0.18 (21%) in optB88-vdW and 0.27 (30%) in RPBE. These are too few for a pass.", "A lower arrangement may exist. A fragment that is no step's reactant has seldom had such a start.", "Of 161 random states and tops on covered faces, a search twice as long from another seed found one lower by over 0.1 eV for 29 (18%), by 1.12 eV at most, and only a higher one for 25. It found one for 1 of the 2 that had none.", "In 14 random cases with no spin in the narrower cells, VASP's r²SCAN+rVV10 gave the saddles' heights over their two ends within 0.008 eV of this program's on average (1.0% of their mean size), and 0.04 eV at worst."], "outcome": "On the lowest proposed path DFT couldn't converge this step's saddle, so the barrier is only an estimate, which may be too high or too low. The top is no stationary point: DFT relaxed it with its reacting coordinates held where PET-MAD's path was highest, and with springs on any other bond within the adsorbate that was about to part. Its distances from the slab were held too, as a first relaxation slid away from that point or was otherwise unsound. ", "in_rev-vdW-DF2": {"apart": {"Co(acac)3*": "C to 1 Si; C to 1 Co; O to 1 Si", "H*": "H to 1 Si"}, "at_the_top": {"bonds_to_the_slab_Å": {"O21–Si(s)": [1.75], "O29–Si(s)": [2.13], "O35–Si(s)": [1.8], "O43–Si(s)": [1.78]}, "own_bonds_Å": {"C2–C6": 1.5, "Co1–O7": 1.86, "C6–O7": 1.29, "C6–C8": 1.4, "C8–C10": 1.4, "C10–C11": 1.5, "Co1–O15": 1.83, "C10–O15": 1.28, "C16–C20": 1.5, "C20–O21": 1.32, "C20–C22": 1.4, "C22–C24": 1.41, "C24–C25": 1.5, "C24–O29": 1.32, "C30–C34": 1.48, "Co1–O35": 1.99, "C34–O35": 1.38, "C34–C36": 1.39, "C36–C38": 1.4, "C38–C39": 1.49, "Co1–O43": 1.95, "C38–O43": 1.37, "Co1–H44": 1.62, "O29–H44": 1.21}, "bader_charge_e": -1.85, "bader_charges_e": {"Co1": 0.89, "C2": 0.02, "C6": 0.72, "O7": -1.07, "C8": -0.06, "C10": 0.72, "C11": 0.02, "O15": -1.06, "C16": 0.01, "C20": 0.67, "O21": -1.34, "C22": -0.03, "C24": 0.64, "C25": 0.02, "O29": -1.17, "C30": 0.03, "C34": 0.49, "O35": -1.29, "C36": -0.02, "C38": 0.49, "C39": 0.03, "O43": -1.3}, "work_function_eV": {"the_layer_alone": 4.53, "with_it": 3.1}, "moment_of_the_cell_μB": 1.16, "to_the_nearest_spectators_Å": ["H19–H(l) 2.40", "C38–H(l) 2.43", "C24–H(l) 2.43"]}}, "notes": ["Some of the clean face's values are from a cell of another width.", "The clean face's top is no saddle.", "The two faces' tops are bound in unlike ways, so their difference includes a change of path."], "run_times": ["a search for a fragment's layers with the learned potential PET-MAD (179 atoms): 4,039 s on 16 vCPUs (Intel Xeon).", "anneals by molecular dynamics, and relaxations with a learned potential, and not DFT (153 atoms): 108 s on one shared H100.", "relaxations with a learned potential, and not DFT (153 atoms): 1 s on one shared H100.", "rev-vdW-DF2 relaxation of a slab in our DFT code, 4 runs (153 atoms): 73 to 354 s each on 16 vCPUs (AMD EPYC, Intel Xeon).", "rev-vdW-DF2 single point on a slab in our DFT code, with a search for lower electronic states, 3 runs (153 atoms): 175 to 980 s each on 16 vCPUs (AMD EPYC, Intel Xeon).", "a search for a fragment's poses with the learned potential PET-MAD (187 atoms): 3,023 s on 16 vCPUs (AMD EPYC).", "a search for a step's saddles with the learned potential PET-MAD, 2 runs (188 to 197 atoms): 11,583 to 11,977 s each on 16 vCPUs (AMD EPYC, Intel Xeon).", "a search for a fragment's poses among spectators with the learned potential PET-MAD (196 atoms): 1,065 s on 16 vCPUs (Intel Xeon).", "rev-vdW-DF2 search for a saddle and its ends in our DFT code, with the learned potential PET-MAD choosing the steps (197 atoms): 38,503 s on 16 vCPUs (Intel Xeon).", "r²SCAN+rVV10 single point on a slab in our DFT code, with a search for lower electronic states (153 atoms): 431 s on 16 vCPUs (Intel Xeon).", "optB88-vdW single point on a slab in our DFT code, with a search for lower electronic states (153 atoms): 92 s on 16 vCPUs (AMD EPYC).", "RPBE single point on a slab in our DFT code, with a search for lower electronic states (153 atoms): 82 s on 16 vCPUs (AMD EPYC).", "rev-vdW-DF2 relaxation of a held top in our DFT code, with the learned potential PET-MAD choosing the steps (197 atoms): 582 s on 16 vCPUs (AMD EPYC).", "rev-vdW-DF2 single point on a slab in our DFT code, with a search for lower electronic states (197 atoms): 727 s on 32 vCPUs (AMD EPYC).", "r²SCAN+rVV10 single point on a slab in our DFT code, with a search for lower electronic states (197 atoms): 872 s on 32 vCPUs (AMD EPYC).", "optB88-vdW single point on a slab in our DFT code, with a search for lower electronic states (197 atoms): 1,046 s on 32 vCPUs (Intel Xeon).", "RPBE single point on a slab in our DFT code, with a search for lower electronic states (197 atoms): 1,246 s on 32 vCPUs (Intel Xeon).", "rev-vdW-DF2 force constants of an adsorbate by finite differences in our DFT code, 8 runs (197 atoms): 1,786 to 2,674 s each on 16 vCPUs (AMD EPYC)."]}